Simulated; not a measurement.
{"material": "amorphous Si₇₃La₁₅Ba₁₂ oxide", "family": "silicate glasses and oxynitrides", "design": {"base": "Si", "second": "La", "second_percent": 15, "third": "Ba", "third_percent": 12, "fourth": null, "fourth_percent": 0, "nitrogen": 0}, "nominal_atomic_percent": {"Ba": 4.28, "La": 5.35, "O": 64.35, "Si": 26.02}, "method": "One cell of this glass, which learned potentials quenched from the melt and DFT then relaxed. One cell's values scatter about the glass's. Springs kept the hot anions from pairing. So fast a quench leaves more disorder than a real glass has, and the composition may really crystallise or unmix. VASP then calculated the cells in r²SCAN+rVV10 at one k-point, without spin. A cell counts as relaxed if no force is over 0.15 eV/Å. A learned potential proposes how the ions follow a strain or a field, and directions in which it slides are pinned. That can leave one cell's modulus a fifth too high. The moduli are Voigt's averages, an upper bound. Neighbours are counted within 1.32 times the cation's usual distance to its three nearest anions, and their means are over the cations. The mean bond length averages each kind of bond's median. The formation energy is from the elements' crystals and molecules, whose runs had their own cutoff and k-meshes, with no correction. The electrons' responses are plain r²SCAN's. The spectrum is of independent electrons on a finer mesh, with the empty bands raised by HSE06's shift. Tauc's line is fitted where α is 30,000 to 200,000 per cm, and no gap is given where it ends well below the cells' lowest transitions. The index is at 633 nm, from ε∞ in a finite field, with that spectrum's dispersion.", "check_against_measurements": {"summary": "Against measurements on dense films and bulk glasses of oxides and oxynitrides, this method's mean error, and its root-mean-square error in a change, were: density 1% low and 5% (45 cases); Young's modulus 18% low and 21% (29 cases); index 1% high and 3% (34 cases); dielectric constant κ 3% low and 37% (76 cases); Tauc gap 13% low and 23% (31 cases, and 1 with no value). Over amorphous materials of all sorts, they were 1% high and 2% for 50 bond lengths, and 1% high and 13% for 53 coordination numbers. No formation energy or thermal conductivity was compared.", "properties": {"density": {"bar": "met", "least_change_taken_as_resolved": "12%"}, "Young's modulus": {"bar": "missed, with an error in a change of 21% (23% among films), against a bar of 11% and 64% for predicting no change", "least_change_taken_as_resolved": "26%"}, "refractive index": {"bar": "missed, with an error in a change of 4.1% among films, against a bar of 3.5% and 19% for predicting no change", "least_change_taken_as_resolved": "7%"}, "dielectric constant κ": {"bar": "missed, with an error in a change of 37% (45% among films), against a bar of 15% and 90% for predicting no change", "least_change_taken_as_resolved": "57%"}, "Tauc gap": {"bar": "missed, with an error in a change of 23%, against a bar of 9% and 39% for predicting no change", "least_change_taken_as_resolved": "26%"}, "mean bond length": {"bar": "missed, with an error in a change of 2.7% among films, against a bar of 2% and 22% for predicting no change", "least_change_taken_as_resolved": "4%"}, "mean coordination number": {"bar": "missed, with an error in a change of 13% (15% among films), against a bar of 10% and 69% for predicting no change", "least_change_taken_as_resolved": "17%"}}}, "atoms_in_the_cell": {"Ba": 4, "La": 6, "O": 65, "Si": 26}, "density_g_per_cm3": 3.659, "youngs_modulus_gpa": 72.685, "mean_coordination": 4.917, "mean_bond_length_angstrom": 2.057, "formation_energy_ev_per_atom": -3.182, "static_dielectric_constant": 9.226, "refractive_index": 1.656, "tauc_gap_ev": 6.581, "bulk_modulus_gpa": 49.835, "shear_modulus_gpa": 28.914, "electronic_dielectric_constant": 2.705, "hse06_gap_between_levels_at_gamma_ev": 5.939, "failures": [], "structure_from_the_learned_potential": {"cubic_cell_side_angstrom": 11.39, "positions_angstrom": {"Ba": [[10.678, 8.761, 3.516], [6.708, 9.002, 6.591], [10.018, 7.206, 9.824], [6.093, 6.044, 9.925]], "La": [[0.651, 10.256, 7.161], [8.859, 1.183, 4.453], [11.149, 2.713, 9.884], [1.022, 2.895, 3.092], [8.438, 3.017, 1.009], [2.795, 2.73, 7.354]], "O": [[9.637, 10.44, 1.838], [7.461, 8.48, 9.56], [9.82, 11.166, 6.273], [10.475, 8.458, 7.632], [3.851, 7.093, 8.013], [10.931, 0.988, 2.925], [10.47, 3.982, 1.903], [2.152, 6.426, 6.176], [6.658, 6.519, 7.395], [1.753, 8.768, 8.713], [6.866, 9.998, 2.076], [7.772, 5.092, 5.344], [7.93, 3.064, 3.527], [0.541, 4.643, 5.018], [10.832, 0.637, 8.511], [10.239, 1.26, 0.312], [4.867, 2.04, 4.96], [7.882, 7.783, 1.666], [5.198, 0.312, 6.96], [6.777, 0.067, 4.941], [3.812, 3.34, 0.128], [7.933, 5.454, 2.72], [8.867, 8.255, 5.442], [5.676, 1.42, 0.006], [11.176, 5.123, 10.907], [4.206, 9.633, 8.244], [9.25, 6.191, 7.224], [5.944, 7.87, 3.501], [3.988, 4.685, 6.954], [1.328, 5.291, 1.763], [2.508, 7.501, 1.194], [8.197, 10.476, 11.205], [5.068, 2.377, 2.325], [7.654, 4.188, 7.876], [3.762, 6.248, 3.029], [0.414, 3.603, 7.581], [10.235, 6.555, 1.622], [8.753, 2.928, 9.906], [4.185, 0.833, 9.23], [1.181, 2.807, 0.648], [5.215, 8.111, 1.038], [0.721, 10.83, 1.064], [2.127, 2.537, 9.651], [3.822, 7.951, 10.318], [7.936, 0.943, 1.916], [8.312, 5.741, 0.044], [6.314, 3.922, 0.492], [6.362, 2.221, 8.995], [2.568, 0.231, 7.371], [1.329, 2.282, 5.569], [1.337, 6.877, 3.676], [8.497, 1.683, 7.553], [4.547, 7.041, 5.488], [11.101, 7.076, 5.527], [1.521, 9.918, 4.919], [6.275, 10.935, 9.62], [8.56, 10.61, 8.536], [10.132, 2.827, 5.415], [3.134, 3.56, 3.65], [2.87, 0.942, 0.412], [3.223, 9.878, 0.587], [2.609, 11.144, 2.808], [3.488, 8.731, 3.616], [5.704, 4.382, 3.923], [4.145, 10.849, 4.859]], "Si": [[8.564, 6.309, 1.502], [3.276, 8.389, 8.815], [2.879, 10.182, 4.112], [2.498, 2.427, 11.222], [5.215, 2.81, 0.772], [9.846, 7.545, 6.48], [7.631, 10.047, 9.755], [5.307, 0.51, 5.321], [3.992, 11.22, 7.951], [7.334, 4.487, 3.913], [5.676, 1.021, 9.844], [3.691, 8.368, 0.481], [7.765, 5.499, 6.905], [4.424, 7.442, 3.931], [9.444, 0.351, 7.738], [6.458, 8.445, 2.065], [4.657, 3.131, 3.716], [3.701, 6.208, 6.652], [2.331, 11.064, 1.212], [7.851, 2.755, 8.598], [0.124, 3.292, 6.022], [10.747, 0.297, 1.473], [2.275, 6.44, 2.397], [0.976, 6.184, 5.137], [11.17, 5.187, 1.108], [8.08, 10.853, 1.377]]}}, "structure_relaxed_by_dft": {"cubic_cell_side_angstrom": 11.269, "positions_angstrom": {"Ba": [[10.58, 8.565, 3.508], [6.69, 8.892, 6.496], [9.957, 7.321, 9.853], [5.974, 5.903, 9.78]], "La": [[0.623, 10.21, 7.05], [8.77, 1.101, 4.297], [11.028, 2.741, 9.63], [1.201, 2.857, 2.946], [8.376, 3.015, 0.944], [2.706, 2.815, 6.931]], "O": [[9.601, 10.368, 1.92], [7.252, 8.301, 9.485], [9.595, 10.985, 6.144], [10.282, 8.436, 7.609], [3.766, 7.01, 7.875], [10.942, 1.073, 2.817], [10.436, 3.93, 1.854], [2.221, 5.867, 6.101], [6.596, 6.468, 7.263], [1.704, 8.717, 8.578], [6.825, 9.888, 2.004], [7.798, 4.997, 5.298], [7.756, 2.977, 3.425], [0.311, 4.541, 4.807], [10.595, 0.591, 8.373], [10.199, 1.22, 0.218], [4.923, 2.071, 4.985], [7.867, 7.694, 1.589], [5.189, 0.38, 6.984], [6.723, 0.013, 4.897], [3.785, 3.447, 11.229], [7.957, 5.411, 2.727], [8.845, 8.016, 5.35], [5.497, 1.472, 0.246], [11.08, 5.126, 10.689], [4.173, 9.543, 8.133], [9.195, 6.06, 7.238], [5.968, 7.751, 3.45], [4.253, 4.567, 7.033], [1.412, 5.263, 1.671], [2.441, 7.594, 1.223], [8.36, 10.134, 11.067], [4.484, 2.629, 2.391], [7.448, 4.113, 7.808], [3.789, 6.183, 2.89], [0.37, 3.564, 7.348], [10.214, 6.491, 1.559], [8.654, 2.906, 9.78], [4.103, 0.709, 9.319], [1.158, 2.967, 0.444], [5.18, 8.003, 0.998], [0.777, 10.656, 1.006], [2.142, 2.544, 9.346], [3.734, 7.833, 10.184], [7.859, 0.918, 1.745], [8.268, 5.605, 0.029], [6.211, 3.968, 0.747], [6.225, 2.19, 9.111], [2.553, 0.322, 7.291], [1.025, 2.133, 5.308], [1.385, 6.761, 3.689], [8.217, 1.585, 7.49], [4.501, 6.901, 5.401], [11.175, 7.008, 5.669], [1.498, 9.812, 4.822], [6.23, 10.812, 9.892], [8.296, 10.42, 8.392], [9.704, 2.79, 5.485], [3.06, 3.704, 4.287], [2.77, 1.093, 0.433], [3.329, 9.893, 0.474], [2.665, 11.055, 2.747], [3.538, 8.659, 3.592], [5.669, 4.446, 3.941], [4.076, 10.804, 4.886]], "Si": [[8.546, 6.218, 1.464], [3.224, 8.304, 8.682], [2.881, 10.095, 4.063], [2.476, 2.52, 10.923], [5.034, 2.92, 0.882], [9.797, 7.407, 6.484], [7.514, 9.849, 9.706], [5.292, 0.525, 5.34], [3.948, 11.15, 7.931], [7.307, 4.438, 3.876], [5.551, 0.994, 9.981], [3.676, 8.339, 0.442], [7.702, 5.412, 6.849], [4.444, 7.334, 3.86], [9.2, 0.283, 7.612], [6.437, 8.331, 2.0], [4.547, 3.267, 3.9], [3.782, 6.015, 6.594], [2.371, 10.998, 1.15], [7.665, 2.692, 8.538], [11.176, 3.208, 5.837], [10.714, 0.302, 1.409], [2.28, 6.437, 2.352], [0.991, 5.979, 5.099], [11.135, 5.109, 1.014], [8.078, 10.683, 1.304]]}}, "run_times": ["melt and quench on the learned potential PET-MAD-S 1.6 (with VASP's single points, to correct its pressure), 6 runs (98 to 101 atoms): 6,065 to 8,910 s each on 4 vCPUs (AMD EPYC).", "r²SCAN+rVV10 relaxation in VASP, 6 runs (98 to 101 atoms): 272 to 2,309 s each on 16 vCPUs (AMD EPYC, Intel Xeon).", "r²SCAN response to a field in VASP, 4 runs (98 to 101 atoms): 1,168 to 2,455 s each on 16 vCPUs (AMD EPYC, Intel Xeon).", "r²SCAN response to a field in VASP (again, by damped steps, as the Born charges had missed their sum rule), 2 runs (101 atoms): 1,863 to 2,414 s each on 16 vCPUs (AMD EPYC).", "r²SCAN+rVV10 force constants in VASP, 4 runs (98 to 101 atoms): 621 to 1,215 s each on 16 vCPUs (AMD EPYC, Intel Xeon).", "r²SCAN+rVV10 elastic constants in VASP, 6 runs (98 to 101 atoms): 965 to 2,016 s each on 16 vCPUs (AMD EPYC, Intel Xeon).", "HSE06 levels in VASP, 4 runs (98 to 101 atoms): 299 to 773 s each on 16 vCPUs (AMD EPYC, Intel Xeon).", "r²SCAN optical spectrum in VASP, 4 runs (98 to 101 atoms): 415 to 1,480 s each on 16 vCPUs (AMD EPYC, Intel Xeon)."]}